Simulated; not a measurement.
{"formula": "Mn2Al3Si3O11(OH)3", "space_group": "P2_1/m", "property": "the elastic constants, and the bulk, shear and Young's moduli", "method": {"name": "small strains, starting from the crystal as relaxed in r²SCAN+rVV10", "program": "our DFT code", "run_in": "r²SCAN+rVV10", "as_run": ["Our DFT code strained the relaxed crystal, in r²SCAN+rVV10."], "in_general": "The cell is strained slightly along each independent direction, its atoms are relaxed, and the elastic constants are read from the stresses, in the ground state's own method and magnetic order. The moduli are Hill's means for a dense polycrystal at 0 K. They say how a perfect crystal gives at first, and nothing of when it yields or breaks. Our DFT code, VASP or ABINIT gives the forces and stresses, and our own scripts fit the constants to them. Outside our DFT code they also relax the atoms, and they correct VASP's stress for its cutoff.", "caveats": ["This is ideal sursassite. The mineral also holds some Ca, Mg and Fe."]}, "notes": ["Our DFT code strained the relaxed crystal, in r²SCAN+rVV10."], "values": {"bulk_modulus_in_GPa": 150, "shear_modulus_in_GPa": 85, "Young's_modulus_in_GPa": 215}, "structure": {"cell": {"a": 8.611, "b": 5.732, "c": 9.651, "beta": 109.06}, "sites": [["Mn", "2e", 0.2455, 0.25, 0.328], ["Mn", "2e", 0.3356, 0.25, 0.6877], ["Al", "2a", 0, 0, 0], ["Al", "2b", 0.5, 0, 0], ["Al", "2c", 0, 0, 0.5], ["H", "2e", 0.055, 0.25, 0.7337], ["H", "2e", 0.2092, 0.25, 0.9689], ["H", "2e", 0.4462, 0.25, 0.1769], ["Si", "2e", 0.6553, 0.25, 0.4878], ["Si", "2e", 0.7067, 0.25, 0.8054], ["Si", "2e", 0.807, 0.25, 0.1946], ["O", "2e", 0.0591, 0.25, 0.6316], ["O", "2e", 0.0889, 0.25, 0.9236], ["O", "2e", 0.4114, 0.25, 0.0673], ["O", "2e", 0.492, 0.25, 0.35], ["O", "2e", 0.5722, 0.25, 0.8938], ["O", "2e", 0.5888, 0.25, 0.6317], ["O", "2e", 0.9118, 0.25, 0.0815], ["O", "2e", 0.9508, 0.25, 0.3603], ["O", "4f", 0.1847, 0.5156, 0.1692], ["O", "4f", 0.2289, 0.5131, 0.5004], ["O", "4f", 0.3091, 0.5214, 0.8315]], "relaxed_in": "r²SCAN+rVV10", "starting_structure": "a measured one from the Crystallography Open Database"}, "notes_on_the_results": {"notes": ["Elastic constants in GPa (atoms relaxed under strains of about 1%, x along a and y in the plane of a and b, averaged over magnetic domains): C₁₁ = 240, C₁₂ = 98.1, C₁₃ = 89.5, C₂₂ = 307, C₂₃ = 72.9, C₃₃ = 290, C₄₄ = 68.6, C₅₅ = 85.3, C₆₆ = 93.7, C₁₅ = 22.6, C₂₅ = 15.3, C₃₅ = −2.7, C₄₆ = 16.1.", "A polycrystal, by Hill's mean: bulk modulus 150 GPa, shear modulus 85.5 GPa, Young's modulus 215 GPa, Poisson's ratio 0.26."]}, "run_times": {"this_calculation": ["Our DFT code, r²SCAN+rVV10 relaxation in a fixed cell for the elastic constants, 13 runs (100 atoms, 24 k-points, spin-polarised): from 2.2 min (5 steps) to 6.0 min (6 steps) on 16 vCPUs, summing to 48 min."]}}